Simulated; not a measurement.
{"formula": "TlNdP4O12", "space_group": "P2_1/c", "property": "electric field gradients and quadrupole couplings", "method": {"name": "r²SCAN", "program": "our DFT code", "known_error": "In our tests on 74 crystals, 83 quadrupole couplings of various elements lay typically 10% from the measured ones, and within 25% four times in five, though small ones can be far off."}, "notes": ["The gradients are for atoms at rest. Vzz is the tensor's principal value of largest size. A coupling is the size of eQVzz/h, for the isotope's tabulated quadrupole moment Q (Stone, IAEA, INDC(NDS)-0833, 2021). A site's number counts its element's sites in the structure's order.", "Spin–orbit coupling is left out, which can move the gradients at and beside Tl. In our tests it moved some heavy elements' by next to nothing, and Bi's in Bi₂Se₃ by over half.", "We haven't compared a gradient at Tl with measurement, so the known error doesn't cover it.", "Any hyperfine field from the 4f moments of Nd is left out.", "The remaining notes are on the crystal's structure and ground state.", "Nd is calculated as trivalent, with its 4f electrons held in the core, so their moment and levels are left out. Its PAW file is pslibrary's, regenerated with an added f projector that was set by agreement with VASP.", "The gap in r²SCAN is usually too narrow, but the 4f levels that are left out, above all Pr's and Tb's, can really lie inside a wide gap, and make the real one narrower still.", "With spin–orbit coupling a gap in r²SCAN is usually too narrow, so it needn't be nearer the real one than the gap without.", "The ground state's values with spin–orbit coupling are our DFT code's without it, plus the changes that VASP finds in r²SCAN, since our DFT code can't add it with our PAW files that hold 4f electrons in the core."], "caution": "Some of these results are doubtful; see the notes after them.", "values": {"sites": {"Tl": {"Vzz_1e21_V_per_m2": 7.21, "asymmetry": 0.9}, "Nd": {"Vzz_1e21_V_per_m2": null}, "P1": {"Vzz_1e21_V_per_m2": -7.25, "asymmetry": 0.56}, "P2": {"Vzz_1e21_V_per_m2": -7.67, "asymmetry": 0.55}, "P3": {"Vzz_1e21_V_per_m2": -7.67, "asymmetry": 0.38}, "P4": {"Vzz_1e21_V_per_m2": -7.1, "asymmetry": 0.39}, "O1": {"Vzz_1e21_V_per_m2": 13.2, "asymmetry": 0.49, "Vzz_axis": "at 25° to its shortest bond (to P)", "isotope": "17O", "quadrupole_coupling_size_MHz": 8.15, "highest_NQR_line_MHz": 2.34}, "O2": {"Vzz_1e21_V_per_m2": 8.05, "asymmetry": 0.2, "Vzz_axis": "towards a neighbouring P", "isotope": "17O", "quadrupole_coupling_size_MHz": 4.98, "highest_NQR_line_MHz": 1.48}, "O3": {"Vzz_1e21_V_per_m2": 8.48, "asymmetry": 0.17, "Vzz_axis": "towards a neighbouring P", "isotope": "17O", "quadrupole_coupling_size_MHz": 5.25, "highest_NQR_line_MHz": 1.57}, "O4": {"Vzz_1e21_V_per_m2": 13.6, "asymmetry": 0.31, "Vzz_axis": "at 23° to its shortest bond (to P)", "isotope": "17O", "quadrupole_coupling_size_MHz": 8.42, "highest_NQR_line_MHz": 2.48}, "O5": {"Vzz_1e21_V_per_m2": 8.29, "asymmetry": 0.31, "Vzz_axis": "towards a neighbouring P", "isotope": "17O", "quadrupole_coupling_size_MHz": 5.13, "highest_NQR_line_MHz": 1.51}, "O6": {"Vzz_1e21_V_per_m2": 13.7, "asymmetry": 0.42, "Vzz_axis": "at 23° to its shortest bond (to P)", "isotope": "17O", "quadrupole_coupling_size_MHz": 8.5, "highest_NQR_line_MHz": 2.47}, "O7": {"Vzz_1e21_V_per_m2": 13.3, "asymmetry": 0.5, "Vzz_axis": "at 25° to its shortest bond (to P)", "isotope": "17O", "quadrupole_coupling_size_MHz": 8.23, "highest_NQR_line_MHz": 2.36}, "O8": {"Vzz_1e21_V_per_m2": 8.45, "asymmetry": 0.01, "Vzz_axis": "towards a neighbouring P", "isotope": "17O", "quadrupole_coupling_size_MHz": 5.23, "highest_NQR_line_MHz": 1.57}, "O9": {"Vzz_1e21_V_per_m2": 8.43, "asymmetry": 0.14, "Vzz_axis": "towards a neighbouring P", "isotope": "17O", "quadrupole_coupling_size_MHz": 5.22, "highest_NQR_line_MHz": 1.56}, "O10": {"Vzz_1e21_V_per_m2": 8.42, "asymmetry": 0.14, "Vzz_axis": "towards a neighbouring P", "isotope": "17O", "quadrupole_coupling_size_MHz": 5.21, "highest_NQR_line_MHz": 1.56}, "O11": {"Vzz_1e21_V_per_m2": 8.08, "asymmetry": 0.16, "Vzz_axis": "towards a neighbouring P", "isotope": "17O", "quadrupole_coupling_size_MHz": 5.0, "highest_NQR_line_MHz": 1.49}, "O12": {"Vzz_1e21_V_per_m2": 8.41, "asymmetry": 0.08, "Vzz_axis": "towards a neighbouring P", "isotope": "17O", "quadrupole_coupling_size_MHz": 5.21, "highest_NQR_line_MHz": 1.56}}}, "structure": {"cell": {"a": 10.475, "b": 9.081, "c": 12.959, "beta": 125.19}, "sites": [["Tl", "4e", 0.2521, 0.0652, 0.0409], ["Nd", "4e", 0.3156, 0.7271, 0.8159], ["P", "4e", 0.0234, 0.0233, 0.2749], ["P", "4e", 0.1978, 0.6027, 0.0223], ["P", "4e", 0.3181, 0.1736, 0.359], ["P", "4e", 0.3843, 0.0978, 0.7393], ["O", "4e", 0.0395, 0.5421, 0.8973], ["O", "4e", 0.0676, 0.5889, 0.7167], ["O", "4e", 0.1358, 0.5885, 0.3074], ["O", "4e", 0.1495, 0.1546, 0.3333], ["O", "4e", 0.1601, 0.7018, 0.0926], ["O", "4e", 0.2646, 0.0519, 0.5955], ["O", "4e", 0.2727, 0.2069, 0.7513], ["O", "4e", 0.3004, 0.658, 0.9861], ["O", "4e", 0.3675, 0.0357, 0.3295], ["O", "4e", 0.4195, 0.2448, 0.4855], ["O", "4e", 0.4272, 0.5318, 0.3245], ["O", "4e", 0.4863, 0.6845, 0.7467]], "relaxed_in": "r²SCAN", "starting_structure": "a calculated one from the Materials Project"}, "ground_state": {"method": "r²SCAN", "program": "our DFT code", "energy_above_hull_meV_per_atom": 0, "magnetic_order_without_4f_moments": "none"}, "notes_on_the_results": {"notes": ["In 10²¹ V/m², Vzz comes out as +9.94 (asymmetry 0.79) at Nd. That isn't given as a value, since the 4f electrons are frozen as a round shell, which leaves out their own gradient.", "By Löwdin's projections, O4's p orbital along the axis of Vzz holds 1.48 electrons, and the two across it 1.81 each on average; O6's p orbital along the axis of Vzz holds 1.48 electrons, and the two across it 1.81 each on average; O7's p orbital along the axis of Vzz holds 1.48 electrons, and the two across it 1.80 each on average. These counts move charge from anions to cations, so they compare only between sites with like neighbours, and to about 0.03 electron. In our tests such counts followed large changes of a gradient, but not always those of about 10%.", "Where the asymmetry is near 1, Vzz's sign and axis say little.", "The remaining notes are on the crystal's structure and ground state.", "The ground state's band edges weren't searched for again with spin–orbit coupling, so its gap with that may be too wide."]}, "run_times": {"this_property": ["Our DFT code, r²SCAN single point with electric field gradients (72 atoms, 36 k-points): 39 s on 16 vCPUs (AMD EPYC).", "Our DFT code, r²SCAN single point (72 atoms, 36 k-points): 68 s on 16 vCPUs (AMD EPYC).", "Together these used 29 vCPU-minutes."]}}